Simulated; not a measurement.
{"formula": "NiSe", "space_group": "P6_3/mmc", "property": "refractive index and optical absorption", "method": {"name": "r²SCAN by independent particles, moved to HSE06's gap, without excitons, local fields, phonons or spin–orbit coupling", "program": "dft", "known_error": "We have no test on magnets, and in our tests on 54 other crystals with direct gaps over 1.2 eV, it missed the refractive index measured below the gap by 3% on average."}, "notes": ["HSE06 can open a false gap in a magnetic chalcogenide, pnictide or intermetallic compound of V, Cr, Fe, Co or Ni that is really a metal, or make a real gap far too wide: in one of our tests three times the measured one.", "The onsets share the error of HSE06's gap. In our tests on 44 magnetic insulators of 3d metals, HSE06 missed the measured gap, mostly an edge of absorption, by 0.7 eV on average, and was usually too wide.", "Coordinates of k are in the reciprocal axes of the conventional cell.", "The remaining notes are on the crystal's structure and ground state.", "r²SCAN's large moments can open a gap in a chalcogenide or pnictide of Fe, Co or Ni that is really a metal, as FeSe is, though a real gap may also be over twice as wide.", "r²SCAN can choose the wrong magnetic order, or give one to a crystal that really has none."], "caution": "Some of these results are doubtful; see the notes after them.", "values": {"refractive_index_at_long_wavelengths": 4.06, "electronic_permittivity": 16.5, "refractive_index_at_589_nm": 5.69, "refractive_index_at_589_nm_by_polarisation": {"across c": 5.74, "along c": 5.61}, "birefringence_at_long_wavelengths": 0.009, "birefringence_at_589_nm": 0.131, "abbe_number": null, "onset_of_direct_absorption_at_1_per_μm_eV": 1.77, "onset_above_band_gap_eV": 0.61, "onset_of_direct_absorption_at_10_per_μm_eV": 1.84, "direct_absorption_at_589_nm_per_μm": 32, "efficiency_of_an_ideal_solar_cell_0.5_μm_thick_by_direct_absorption_percent": 16.0}, "structure": {"cell": {"a": 3.681, "c": 5.503}, "sites": [["Ni", "2a", 0, 0, 0], ["Se", "2c", "1/3", "2/3", 0.25]], "relaxed_in": "r²SCAN", "starting_structure": "a measured one from the Crystallography Open Database"}, "ground_state": {"method": "r²SCAN", "program": "dft", "energy_above_hull_meV_per_atom": 0, "magnetic_order": "antiferromagnetic"}, "notes_on_the_results": {"notes": ["Every transition is moved up by 1.22 eV, which makes the least direct gap 1.77 eV, as in HSE06. The band gap in HSE06 is 1.16 eV, and without phonons nothing is absorbed between the two.", "The transition across r²SCAN's least direct gap, at a point near k = (0.25, 0, 0.25), is weak: its Kane energy 2|p|²/m is 0.41 eV, as a mean over polarisations (0.42 across c and 0.40 along c). No transition at that point up to 3.0 eV higher has a mean Kane energy of 1 eV. But absorption is strong just above that gap, so the transition across the least direct gap doesn't describe the edge.", "Up to 9 eV, the mean ε₂, smoothed, has peaks of 37 at 2.7 eV and 8.5 at 6.2 eV.", "Light of 589 nm lies above the direct gap, so the index there is the real part of a complex one, which we haven't tested and which can change fast with the wavelength. The mean index rises by 0.1514 from 656 to 486 nm, for an Abbe number of 31.0, which doesn't count, since the crystal absorbs at or near those wavelengths.", "Sunlight (AM1.5G) offers 41.9 mA/cm² above the band gap of 1.16 eV, of which a film 500 nm thick on a mirror, with no reflection at its front, absorbs 20.5. With only the radiative loss of a perfect absorber with that gap, a film's efficiency would be 16.0%. That counts only direct absorption. With so indirect a gap a real film also absorbs with a phonon's help, as silicon does, and could be far more efficient. That is as uncertain as the absorption near the edge.", "The shift exceeds the gap that it corrects, so the strength of the absorption near the edge is uncertain. Where that absorption is strong, the index is uncertain too, even at long wavelengths. In a magnet one shift for all transitions is crude, and those within an ion's own shell, which colour many such crystals, are missing."]}, "run_times": {"this_property": ["HSE06 single point with band energies (4 atoms, 144 k-points, bands at 5 k-points, spin-polarised): 46 s on 16 vCPUs (AMD EPYC).", "r²SCAN single point with independent-particle optics, 2 runs (4 atoms, 700 k-points, spin-polarised): 35 s (1 k-point for the optics, 17 empty bands) and 4.9 min (25 empty bands) on 4 vCPUs.", "Together these used 34 vCPU-minutes."]}}